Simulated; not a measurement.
{"formula": "Nd2MgRuO6", "space_group": "P2_1/c", "property": "effective masses", "method": {"name": "r²SCAN without spin–orbit coupling or phonons, as the bare bands' conductivity masses, averaged over each edge's carriers at 300 K", "program": "Our DFT code and BoltzTraP2 26.3.1", "known_error": "We have no test on magnets or on bands as narrow as its electrons' and holes', whose masses depend strongly on the functional, and whose real carriers often hop as small polarons."}, "notes": ["A carrier's mass is the harmonic mean over directions.", "The distance to the next band is the least at one k-point, among the states within 0.1 eV of the edge.", "A density-of-states mass is that of one band with both spins which would hold as many carriers.", "Real 4f levels, which are left out, can lie within the gap, and then take the place of a band edge.", "The moments are held in their order, which a real crystal may have lost at 300 K. Another order, even of nearly the same energy, can halve or double a heavy mass.", "Coordinates of k are in the reciprocal axes of the conventional cell.", "The remaining notes are on the crystal's structure and ground state.", "Nd is calculated as trivalent, with its 4f electrons held in the core, so their moment and levels are left out. Its PAW file is pslibrary's, regenerated with an added f projector that was set by agreement with VASP.", "r²SCAN can choose the wrong magnetic order, or give one to a crystal that really has none."], "caution": "Some of these results are doubtful; see the notes after them.", "values": {"electron_mass_mₑ": 13, "electron_masses_by_direction_mₑ": {"at 14° from the normal to the bc plane": 9.3, "at 14° from c": 12, "along b": 20}, "electron_density_of_states_mass_mₑ": 7.9, "effective_density_of_conduction_states_at_300_K_per_cm3": 5.6e+20, "conduction_bottom_at": "Γ", "distance_to_the_next_conduction_band_of_its_spin_eV": 0.0, "distance_to_the_conduction_bottom_of_the_other_spin_eV": 1.87, "hole_mass_mₑ": 4.3, "hole_masses_by_direction_mₑ": {"along b": 2.5, "at 4° from c": 3.8, "at 4° from the normal to the bc plane": 34}, "hole_density_of_states_mass_mₑ": 8.1, "effective_density_of_valence_states_at_300_K_per_cm3": 5.8e+20, "valence_top_at": "near k = (0, 0.39, 0)", "distance_to_the_next_valence_band_of_its_spin_eV": 0.0, "distance_to_the_valence_top_of_the_other_spin_eV": 0.47}, "structure": {"cell": {"a": 5.47, "b": 5.692, "c": 9.437, "beta": 124.7}, "sites": [["Nd", "4e", 0.267, 0.0626, 0.7509], ["Mg", "2a", 0, 0, 0], ["Ru", "2d", 0.5, 0, 0.5], ["O", "4e", 0.1612, 0.0222, 0.2547], ["O", "4e", 0.2488, 0.6984, 0.0451], ["O", "4e", 0.3524, 0.2057, 0.0512]], "relaxed_in": "r²SCAN", "starting_structure": "a calculated one from the Open Quantum Materials Database"}, "ground_state": {"method": "r²SCAN", "program": "our DFT code", "energy_above_hull_meV_per_atom": 0, "magnetic_order_without_4f_moments": "ferromagnetic", "kind_of_order_is_decided_in_this_method": false}, "notes_on_the_results": {"notes": ["HSE06 puts the valence top at zone-boundary point k = (0.5, 0.5, 0), so the holes' masses may differ from these.", "The gap of these bands, 0.44 eV, is well under HSE06's, 1.85, but HSE06 can overstate the gaps of such compounds, so either may be the nearer.", "The real crystal may be a metal, without these band edges.", "The remaining notes are on the crystal's structure and ground state.", "The magnetic order is undecided, since the lowest states are too close to rank with confidence.", "Without a U, the gap in r²SCAN of a compound with moments on an open d shell can be several times too narrow.", "The ground state leaves out spin–orbit coupling, which is strong on Ru, and can change or remove the moments, and with them the order and any gap."]}, "run_times": {"this_property": ["Our DFT code, r²SCAN single point with band energies, 6 runs (20 atoms, 192 k-points, spin-polarised): from 19 s (bands at 2 k-points) to 67 s (bands at 320 k-points) on 16 vCPUs (AMD EPYC), summing to 4.4 min.", "BoltzTraP2, band interpolation and Boltzmann transport (20 atoms, 8 bands, 519 irreducible k-points): 9 s on 4 vCPUs (AMD EPYC).", "Together these used 72 vCPU-minutes."]}}